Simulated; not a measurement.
{"formula": "LiMnV(PO4)3", "space_group": "P-1", "property": "electric field gradients and quadrupole couplings", "method": {"name": "r²SCAN+U (U = 1.7 eV on Mn and 1 eV on V)", "program": "dft", "known_error": "In our tests on 74 crystals, none a known magnet or with a U, 83 quadrupole couplings lay typically 10% from the measured ones, but small ones can be far off, and in four salts with nearly degenerate d orbitals Fe's Mössbauer splittings were mostly 1.6 to 3 times too large."}, "notes": ["The gradients are for atoms at rest. Vzz is the tensor's principal value of largest size. A coupling is the size of eQVzz/h, for the isotope's tabulated quadrupole moment Q (Stone, IAEA, INDC(NDS)-0833, 2021). A site's number counts its element's sites in the structure's order.", "The gradients are those of the magnetic state, whose order, uneven filling of the orbitals or slight distortion can give a site a gradient or an asymmetry that the structure's symmetry forbids. Where it makes a site's atoms differ, the largest is given. An NQR line leaves out the hyperfine field of that order, which would split it.", "The remaining notes are on the crystal's structure and ground state.", "In our tests on oxides, the gap in r²SCAN with a U missed measured ones by 0.5 eV on average, and was about as often too wide as too narrow.", "r²SCAN+U can choose the wrong magnetic order, or give one to a crystal that really has none."], "caution": "Some of these results are doubtful; see the notes after them.", "structure": {"cell": {"a": 8.328, "b": 8.445, "c": 8.493, "alpha": 89.49, "beta": 61.62, "gamma": 60.7}, "sites": [["Li", "2i", 0.0405, 0.1679, 0.4345], ["Mn", "2i", 0.2767, 0.8539, 0.0731], ["V", "2i", 0.2815, 0.3568, 0.5775], ["P", "2i", 0.2021, 0.5477, 0.258], ["P", "2i", 0.2236, 0.7363, 0.754], ["P", "2i", 0.4857, 0.9837, 0.2545], ["O", "2i", 0.0008, 0.5654, 0.2655], ["O", "2i", 0.0459, 0.8717, 0.7241], ["O", "2i", 0.1632, 0.7457, 0.2651], ["O", "2i", 0.1707, 0.5338, 0.452], ["O", "2i", 0.1673, 0.7876, 0.9518], ["O", "2i", 0.2644, 0.5338, 0.7133], ["O", "2i", 0.3074, 0.1731, 0.4127], ["O", "2i", 0.3483, 0.9278, 0.2313], ["O", "2i", 0.348, 0.0056, 0.9178], ["O", "2i", 0.3832, 0.1707, 0.677], ["O", "2i", 0.406, 0.3866, 0.0946], ["O", "2i", 0.4386, 0.7188, 0.6128]], "relaxed_in": "r²SCAN+U (U = 1.7 eV on Mn and 1 eV on V)", "starting_structure": "a calculated one from the Alexandria database"}, "values": {"sites": {"Li": {"Vzz_1e21_V_per_m2": 0.143, "asymmetry": 0.86, "isotope": "7Li", "quadrupole_coupling_size_MHz": 0.138, "highest_NQR_line_MHz": 0.077}, "Mn": {"Vzz_1e21_V_per_m2": -5.89, "asymmetry": 0.17, "isotope": "55Mn", "quadrupole_coupling_size_MHz": 47.0, "highest_NQR_line_MHz": 14.0}, "V": {"Vzz_1e21_V_per_m2": -2.96, "asymmetry": 0.72, "Vzz_axis": "towards a neighbouring O", "isotope": "51V", "quadrupole_coupling_size_MHz": 3.72, "highest_NQR_line_MHz": 0.753}, "P1": {"Vzz_1e21_V_per_m2": -3.92, "asymmetry": 0.59}, "P2": {"Vzz_1e21_V_per_m2": -4.01, "asymmetry": 0.76}, "P3": {"Vzz_1e21_V_per_m2": -2.42, "asymmetry": 0.99}, "O1": {"Vzz_1e21_V_per_m2": 8.83, "asymmetry": 0.25, "isotope": "17O", "quadrupole_coupling_size_MHz": 5.47, "highest_NQR_line_MHz": 1.62}, "O2": {"Vzz_1e21_V_per_m2": 8.14, "asymmetry": 0.26, "isotope": "17O", "quadrupole_coupling_size_MHz": 5.04, "highest_NQR_line_MHz": 1.49}, "O3": {"Vzz_1e21_V_per_m2": 9.2, "asymmetry": 0.71, "isotope": "17O", "quadrupole_coupling_size_MHz": 5.69, "highest_NQR_line_MHz": 1.58}, "O4": {"Vzz_1e21_V_per_m2": 9.89, "asymmetry": 0.42, "isotope": "17O", "quadrupole_coupling_size_MHz": 6.12, "highest_NQR_line_MHz": 1.78}, "O5": {"Vzz_1e21_V_per_m2": 10.4, "asymmetry": 0.31, "isotope": "17O", "quadrupole_coupling_size_MHz": 6.45, "highest_NQR_line_MHz": 1.9}, "O6": {"Vzz_1e21_V_per_m2": 9.26, "asymmetry": 0.27, "isotope": "17O", "quadrupole_coupling_size_MHz": 5.73, "highest_NQR_line_MHz": 1.7}, "O7": {"Vzz_1e21_V_per_m2": 9.76, "asymmetry": 0.33, "isotope": "17O", "quadrupole_coupling_size_MHz": 6.04, "highest_NQR_line_MHz": 1.78}, "O8": {"Vzz_1e21_V_per_m2": 10.4, "asymmetry": 0.26, "isotope": "17O", "quadrupole_coupling_size_MHz": 6.41, "highest_NQR_line_MHz": 1.9}, "O9": {"Vzz_1e21_V_per_m2": 10.6, "asymmetry": 0.18, "isotope": "17O", "quadrupole_coupling_size_MHz": 6.56, "highest_NQR_line_MHz": 1.95}, "O10": {"Vzz_1e21_V_per_m2": 10.2, "asymmetry": 0.11, "isotope": "17O", "quadrupole_coupling_size_MHz": 6.29, "highest_NQR_line_MHz": 1.88}, "O11": {"Vzz_1e21_V_per_m2": 9.16, "asymmetry": 0.06, "isotope": "17O", "quadrupole_coupling_size_MHz": 5.67, "highest_NQR_line_MHz": 1.7}, "O12": {"Vzz_1e21_V_per_m2": 10.4, "asymmetry": 0.1, "isotope": "17O", "quadrupole_coupling_size_MHz": 6.44, "highest_NQR_line_MHz": 1.93}}}, "ground_state": {"method": "r²SCAN+U", "program": "dft", "energy_above_hull_meV_per_atom": 44, "magnetic_order": "antiferromagnetic"}, "notes_on_the_results": {"notes": ["By Löwdin's projections, V's d orbitals hold 3.05 electrons, and dxy + dx²−y² − (dxz + dyz)/2 − dz² is −0.04, with z along the axis of Vzz. These counts move charge from anions to cations, so they compare only between sites with like neighbours, and to about 0.03 electron. A positive imbalance makes Vzz more positive, but uneven p orbitals, which aren't counted, often outweigh it.", "Where the asymmetry is near 1, Vzz's sign and axis say little.", "The remaining notes are on the crystal's structure and ground state.", "The electrons with a U may settle in several states, and this is the lowest that a search found in this cell."]}, "run_times": {"this_property": ["r²SCAN+U single point with electric field gradients (72 atoms, 60 k-points, spin-polarised): 8.8 min on 16 vCPUs (Intel Xeon).", "r²SCAN+U single point (72 atoms, 60 k-points, spin-polarised): 11 min on 16 vCPUs (Intel Xeon).", "Together these used 5.4 vCPU-hours."]}}